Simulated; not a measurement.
{"formula": "ScGaO3", "space_group": "P6_3/mmc", "property": "thermal expansion", "method": {"name": "harmonic phonons by finite displacements in r²SCAN", "program": "Our DFT code for the forces and phonopy 4.13 for the interpolation, with our own scripts for the force constants and sums", "known_error": "In our tests of r²SCAN, 11 of 136 crystals with a measured structure had an imaginary mode, and in 7 crystals whose lowest mode was at 20i to 73i cm⁻¹, VASP's lay within 9 cm⁻¹ of it."}, "notes": ["Wavevectors q are in the reciprocal axes of the conventional cell.", "The remaining notes are on the crystal's structure and ground state.", "The gap in r²SCAN is typically 20 to 30% too narrow, by our tests."], "caution": "Some of these results are doubtful; see the notes after them.", "values": {"mean_linear_expansion_at_300_K_1e-6_per_K": null}, "structure": {"cell": {"a": 3.286, "c": 11.755}, "sites": [["Sc", "2a", 0, 0, 0], ["Ga", "2c", "1/3", "2/3", 0.25], ["O", "2b", 0, 0, 0.25], ["O", "4f", "1/3", "2/3", 0.0841]], "relaxed_in": "r²SCAN", "starting_structure": "a calculated one from the Alexandria database"}, "ground_state": {"method": "r²SCAN", "program": "our DFT code", "energy_above_hull_meV_per_atom": 14, "magnetic_order": "none"}, "notes_on_the_results": {"notes": ["No expansion was calculated, since the quasi-harmonic approximation needs every phonon to be real.", "There are imaginary modes at 2 of the 8 wavevectors that were calculated. The lowest calculated mode is 108i cm⁻¹ at q = (1/4, 1/4, 0). It has 55% of its kinetic energy on Sc and 43% on O, and moves the atoms mostly along c. O moves furthest. So the crystal would distort at 0 K, unless zero-point motion prevents it. Heat can make such a structure stable, which harmonic phonons can't show.", "The remaining notes are on the crystal's structure and ground state.", "The crystal lies 14 meV per atom above another structure of this formula, one from the Materials Project in space group P6_3cm."]}, "run_times": {"this_property": ["Our DFT code, r²SCAN single point, 23 runs: from 7 s (10 atoms, 96 k-points) to 60 s (20 atoms, 48 k-points) on 4 vCPUs (AMD EPYC), summing to 11 min.", "Our DFT code, r²SCAN single point, 19 runs (40 atoms, 24 k-points): 16 to 25 s each on 16 vCPUs (AMD EPYC), summing to 6.5 min.", "Our DFT code, r²SCAN DFPT permittivity and Born charges with their ground state (10 atoms, 98 k-points, further k-points of its own for the field's response): 20 s on 4 vCPUs (AMD EPYC).", "phonopy, phonon spectrum and thermal properties from given force constants (10 atoms): 3 s on 4 vCPUs (Intel Xeon).", "phonopy, phonon density of states from given force constants (10 atoms): 2 s on 4 vCPUs (Intel Xeon).", "Together these used 2.5 vCPU-hours."]}}